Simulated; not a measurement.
{"formula": "SrGa2B2O7", "space_group": "Cmcm", "property": "Seebeck coefficient against doping and temperature", "of": {"carriers": "holes"}, "method": {"name": "Boltzmann equation at a constant relaxation time, on HSE06's bands with spin–orbit coupling, as our own script fitted them to its levels and r²SCAN's", "program": "The DFT code and BoltzTraP2 26.3.1"}, "notes": ["BoltzTraP2 interpolated the bands from 120 k-points that symmetry leaves distinct, and misses further points near the edges by about 2 meV.", "Each mass is that of one parabolic band with as many holes and the same conductivity or Seebeck coefficient.", "The values without an axis are for grains of all orientations side by side.", "While one sign of carrier conducts, the coefficient depends on how the relaxation time changes with energy, and not on its length. The second set of values has scattering in proportion to the density of states, which in doped crystals missed measurements by more, nearly always falling short, and sometimes had the wrong sign.", "Doping only moves the Fermi level in the static crystal's bands, which is crude at 10²¹ per cm³. Phonon drag and polarons are left out, and whether the crystal can be so doped or so heated isn't calculated.", "The remaining notes are on the crystal's structure and ground state.", "The gap in r²SCAN is typically 20 to 30% too narrow, by our tests."], "caution": "Some of these results are doubtful; see the notes after them.", "structure": {"cell": {"a": 11.71, "b": 8.372, "c": 5.702}, "sites": [["Sr", "4c", 0, 0.1835, 0.25], ["Ga", "8g", 0.2091, 0.9157, 0.25], ["B", "8g", 0.1093, 0.5961, 0.25], ["O", "4c", 0, 0.6624, 0.25], ["O", "8e", 0.1298, 0, 0], ["O", "8g", 0.1303, 0.4353, 0.25], ["O", "8g", 0.1996, 0.6965, 0.25]], "relaxed_in": "r²SCAN", "starting_structure": "a measured one from the Crystallography Open Database"}, "values": {"net_doping_per_cm3": [1e+18, 1e+19, 1e+20, 1e+21], "seebeck_coefficient_microvolt_per_K": {"300 K": [747, 549, 352, 170], "600 K": [823, 625, 427, 231], "900 K": [858, 659, 461, 263]}, "seebeck_coefficient_with_scattering_by_density_of_states_microvolt_per_K": {"300 K": [679, 481, 286, 123], "600 K": [784, 585, 388, 199], "900 K": [828, 630, 432, 236]}, "seebeck_coefficient_by_axis_microvolt_per_K": {"a": {"300 K": [713, 515, 318, 128], "600 K": [788, 590, 392, 198], "900 K": [842, 644, 446, 251]}, "b": {"300 K": [713, 515, 318, 138], "600 K": [798, 600, 402, 210], "900 K": [847, 648, 450, 255]}, "c": {"300 K": [802, 604, 406, 210], "600 K": [849, 651, 452, 252], "900 K": [867, 669, 470, 270]}}, "conductivity_over_relaxation_time_1e18_per_ohm_m_s": {"300 K": [0.0063, 0.063, 0.62, 5.7], "600 K": [0.0049, 0.049, 0.49, 4.7], "900 K": [0.004, 0.04, 0.4, 3.8]}, "conductivity_over_relaxation_time_by_axis_1e18_per_ohm_m_s": {"a": {"300 K": [0.0053, 0.053, 0.51, 4.1], "600 K": [0.003, 0.03, 0.3, 2.6], "900 K": [0.0022, 0.022, 0.22, 2.0]}, "b": {"300 K": [0.0064, 0.064, 0.62, 4.9], "600 K": [0.0039, 0.039, 0.39, 3.5], "900 K": [0.0029, 0.029, 0.29, 2.7]}, "c": {"300 K": [0.0072, 0.072, 0.73, 8.0], "600 K": [0.0078, 0.078, 0.78, 7.9], "900 K": [0.0069, 0.069, 0.69, 6.8]}}, "fermi_level_below_the_valence_band_top_eV": {"300 K": [-0.16, -0.1, -0.04, 0.03], "600 K": [-0.38, -0.26, -0.14, -0.02], "900 K": [-0.62, -0.44, -0.26, -0.08]}, "conductivity_mass_in_electron_masses": {"300 K": [4.5, 4.5, 4.5, 5.0], "600 K": [5.7, 5.8, 5.8, 6.1], "900 K": [7.0, 7.0, 7.1, 7.3]}, "seebeck_mass_in_electron_masses": {"300 K": [7.1, 7.1, 7.2, 7.3], "600 K": [6.4, 6.4, 6.4, 6.3], "900 K": [5.6, 5.6, 5.6, 5.4]}, "highest_power_factor_over_relaxation_time_1e10_W_per_m_K2_s": {"300 K": 16, "600 K": 25, "900 K": 27}, "doping_at_that_power_factor_per_cm3": {"300 K": 1e+21, "600 K": 1e+21, "900 K": 1e+21}, "seebeck_coefficient_at_that_power_factor_microvolt_per_K": {"300 K": 170, "600 K": 231, "900 K": 263}, "gap_of_these_bands_eV": 6.02}, "ground_state": {"method": "r²SCAN", "program": "dft", "energy_above_hull_meV_per_atom": 5, "magnetic_order": "none"}, "notes_on_the_results": {"notes": ["The bands are r²SCAN's, corrected by a fit to HSE06's own levels at 38 k-points. Near the edges the fit misses a point that is left out of it by about 4 meV, on average.", "The bands have a gap of 6.02 eV, against a gap of 4.85 eV in r²SCAN with spin–orbit coupling.", "Within 0.3 eV of their top, the valence bands have maxima at a point near k = (0.02, 0.68, 0.03) (2 valleys), at the zone-boundary point k = (1, 0, 0) (one valley, 0.04 eV lower), at the zone-boundary point k = (0.5, 0.5, 0.5) (2 valleys, 0.13 eV lower) and at the zone-boundary point k = (0.5, 0.5, 0) (one valley, 0.18 eV lower). Here k is in the reciprocal axes of the conventional cell. Valleys with a barrier of under 15 meV between them count as one.", "The highest power factor is sought among the dopings of 10¹⁷ to 10²¹ per cm³ that give the coefficient the carriers' own sign, and leave the Fermi level within 0.5 eV of the gap. At 300, 600 and 900 K it is still rising at one of those limits."], "on_the_method": {"known_error": "In our only tests with gaps over 1 eV in r²SCAN, on three oxides and TiCoSb, whose gaps reach 2.2 eV, it fell short of all 14 measured coefficients, typically by a third."}}, "run_times": {"this_property": ["r²SCAN+SOC single point with band energies, 7 runs (24 atoms, 36 k-points): from 17 s (bands at 4 k-points) to 47 s (bands at 50 k-points) on 16 vCPUs (AMD EPYC), summing to 3.4 min.", "Gaussian-process model of a hybrid's correction to the bands, 3 runs: 1 to 2 s each on 4 vCPUs (Intel Xeon), summing to 5 s.", "HSE06+SOC single point with band energies, 5 runs (24 atoms, 3×3×3 k-mesh, bands at 6 k-points, light settings): 1.8 to 2.1 min each on 32 vCPUs (AMD EPYC), summing to 9.9 min.", "BoltzTraP2, band interpolation and Boltzmann transport (24 atoms, 16 bands, 120 irreducible k-points): 7 s on 4 vCPUs (Intel Xeon).", "BoltzTraP2, band interpolation and search for valleys (24 atoms, 16 bands, 120 irreducible k-points): 3 s on 4 vCPUs (Intel Xeon).", "Together these used 6.2 vCPU-hours."]}}